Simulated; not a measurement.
{"formula": "C15H15FN2OS", "space_group": "Cc", "property": "spin–orbit splittings at the band edges", "method": {"name": "r²SCAN with spin–orbit coupling", "program": "dft", "known_error": "In our tests on 11 semiconductors with no atom heavier than tellurium, r²SCAN's split-off energies were typically 5% under the measured ones (in Carrier and Wei, arXiv:cond-mat/0403409), while its gaps are usually too narrow, and its spin splittings have had only one test against measurement (Sakano et al., arXiv:1205.3005)."}, "notes": ["The bands, and so the gap, were made self-consistent with spin–orbit coupling, with no atom moved.", "Coordinates of k are in the reciprocal axes of the conventional cell.", "The remaining notes are on the crystal's structure and ground state.", "In a crystal of molecules, the gap in r²SCAN+rVV10 was typically 35 to 45% narrower than by G₀W₀ in our tests."], "structure": {"cell": {"a": 10.716, "b": 13.888, "c": 9.341, "beta": 114.49}, "sites": [["C", "4a", 0, 0.0537, 0], ["C", "4a", 0.015, 0.171, 0.2147], ["C", "4a", 0.1402, 0.3088, 0.5883], ["C", "4a", 0.1603, 0.2143, 0.6415], ["C", "4a", 0.1644, 0.3836, 0.6958], ["C", "4a", 0.2064, 0.1929, 0.8009], ["C", "4a", 0.2095, 0.3612, 0.8526], ["C", "4a", 0.2344, 0.267, 0.9112], ["C", "4a", 0.3406, 0.1769, 0.1636], ["C", "4a", 0.3936, 0.1882, 0.3328], ["C", "4a", 0.4219, 0.1053, 0.4267], ["C", "4a", 0.4123, 0.3774, 0.3691], ["C", "4a", 0.4225, 0.2754, 0.427], ["C", "4a", 0.4689, 0.2578, 0.5836], ["C", "4a", 0.4799, 0.4315, 0.6506], ["H", "4a", 0.0435, 0.0177, 0.2405], ["H", "4a", 0.108, 0.0643, 0.0237], ["H", "4a", 0.126, 0.1782, 0.2847], ["H", "4a", 0.1057, 0.3252, 0.4643], ["H", "4a", 0.1413, 0.1555, 0.5589], ["H", "4a", 0.1479, 0.4583, 0.6592], ["H", "4a", 0.2196, 0.1192, 0.8405], ["H", "4a", 0.2786, 0.3169, 0.131], ["H", "4a", 0.3048, 0.4018, 0.3206], ["H", "4a", 0.3758, 0.0007, 0.2659], ["H", "4a", 0.3733, 0.4467, 0.6276], ["H", "4a", 0.401, 0.0387, 0.9552], ["H", "4a", 0.4461, 0.3813, 0.2736], ["H", "4a", 0.466, 0.3138, 0.7947], ["H", "4a", 0.4738, 0.4795, 0.9591], ["O", "4a", 0.3439, 0.0981, 0.1011], ["N", "4a", 0.2822, 0.2564, 0.0733], ["N", "4a", 0.4109, 0.0125, 0.3829], ["S", "4a", 0.4803, 0.1349, 0.624], ["F", "4a", 0.2313, 0.4331, 0.9585]], "relaxed_in": "r²SCAN+rVV10", "starting_structure": "a measured one from the Crystallography Open Database"}, "values": {"r²SCAN_gap_without_the_coupling_eV": 2.6, "r²SCAN_gap_with_the_coupling_eV": 2.6, "valence_top_at": "zone-boundary point k = (0, 1, 0)", "conduction_bottom_at": "near k = (0.58, 0.08, −0.33)", "valence_spin_splitting_meV": 0, "valence_spin_splitting_coefficient_α_eV_Å": "under 0.05", "conduction_spin_splitting_meV": 0}, "ground_state": {"method": "r²SCAN+rVV10", "program": "dft", "energy_above_hull_meV_per_atom": 192, "magnetic_order": "none"}, "notes_on_the_results": {"notes": ["Without the coupling, neither edge is a threefold level that lies clear of the other bands, so no split-off energy is given.", "Spins at the valence edge: the band's two branches lie within 1 meV of each other. Near the zone-boundary point k = (0, 1, 0) they have no splitting that is linear in k, or one with a coefficient under 0.05 eV Å.", "Spins at the conduction edge: the band's two branches lie within 1 meV of each other. The edge is a valley away from the k-points at which time reversal makes them meet, so it has no linear coefficient.", "The remaining notes are on the crystal's structure and ground state.", "Its volume ends 7% smaller than in the measured structure from which it began. The calculation leaves out thermal and zero-point expansion."]}, "run_times": {"this_property": ["r²SCAN single point, 2 runs (70 atoms): 21 s (3×3×3 k-mesh) and 68 s (84 k-points) on 16 vCPUs (Intel Xeon).", "r²SCAN single point with band energies, 2 runs (70 atoms, 3×3×3 k-mesh): 39 s (bands at 31 k-points) and 93 s (bands at 58 k-points) on 16 vCPUs (Intel Xeon).", "r²SCAN+SOC single point with band energies (70 atoms, 3×3×3 k-mesh, with a search for the band edges over many further k-points): 4.4 min on 16 vCPUs (Intel Xeon).", "Together these used 2.2 vCPU-hours."]}}